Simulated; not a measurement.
{"conductor": "HfN (rock salt)", "space_group": "Fm-3m (225)", "shape": "a free-standing (111) film with both faces ending in Hf", "atoms_in_the_bare_cut's_repeat": "Hf2N", "nominal_thickness_nm_at_r²SCAN's_lattice": 0.39, "series": ["The (111) films of HfN (rock salt) with both faces ending in Hf"], "about": "The ballistic conductance counts the channels that are open along the current, with the atoms at rest. It's the most that this perfect periodic structure could pass, with ideal contacts, and isn't a resistivity: a real line conducts far less once it's longer than a mean free path, and roughness can scatter its surface's states most.", "method": "Plane-wave PAW DFT in VASP, in r²SCAN, PBEsol and RPBE, at 450 eV, with the datasets N and Hf_pv, about 15 Å of vacuum and no dipole correction. The structure is r²SCAN's, and in PBEsol and RPBE it's scaled evenly to that method's own bulk volume, without being relaxed again. The self-consistent run, which gives the work function, has a Gaussian smearing of 0.06 eV, and k-points that span 60 Å or more. In its fixed potential we took the bands and their slopes at 973 k-points in r²SCAN, on a mesh that is 4 times as fine near the Fermi level. Our own script then continued each level linearly across its cell of that mesh, found the chemical potential at 300 K, and averaged the number of open channels over the electrons' energies. The bulk's values are calculated likewise, along the same direction. The nominal thickness is that of a layer that holds the conductor's atoms at the bulk's mean volume for an atom. The excess energy is at 0 K, over as much of the bulk crystal as its atoms make, with the rest as Hf metal. That is a lower bound, as the conductor may form a richer compound before it can stand beside that element. 1 fΩ m² is 10⁻¹⁵ Ω m², and one quantum is 77.5 µS.", "structure_found_by": "It's a flat cut through the crystal. It keeps r²SCAN's bulk lattice along its plane, in the shortest repeat. PBEsol relaxed all its atoms, both as cut and from a shaken start with no symmetry. The shaken one ended no lower, to within 4 meV, so r²SCAN then relaxed the other. Longer repeats and other packings weren't searched, so it needn't be the lowest form, and a real film might reconstruct or break up. r²SCAN's relaxation has 0.1 eV of smearing, and k-points that span 40 Å or more. With those it also tried a start with parallel moments and one with mixed signs. The cell is 0.079 eV lower with moments, so it was relaxed again with them, and the other methods start from those. Each method's final run also started from larger moments, whose state is taken, with no further relaxation, if it's over 3 meV lower. Another magnetic order may be lower still.", "tests": "Our sums gave free electrons' exact conductance within 1% in one, two and three dimensions, but they can miscount at a node or a small gap, usually upwards, unless the mesh there is very fine. Several metals' bulk conductances are within about 1% of those that a second code, our DFT code, gave by another method, and CoSi's and CuAl2's within 3%. A finer mesh moved most tested bulks' by at most about 1%. In seven films, of Cu, Ru, Mo, NiAl, MoP, CoSi and NbAs, a cutoff of 600 eV, 5 Å more vacuum, denser k-points or a finer mesh for the bands moved r²SCAN's conductance by at most 1.1%, its excess energy by 0.4% and its work function by 0.03 eV (0.7%). ", "lab_check": "The conductance hasn't been checked against measurements. The work functions missed our check, on 24 clean faces of ten elements, in films of 1.5 nm or more, against Derry, Kern and Worth's recommended values (as arXiv:1902.07811 quotes them). On average r²SCAN's were 0.28 eV (5.9%) off, PBEsol's 0.20 eV (4.2%) and RPBE's 0.41 eV (8.7%), mostly too low, where our mark was 5%. Their changes between faces were 38 to 43% off, against a mark of 35%, though about 89% had the right sign.", "doubts": ["Some of these results are doubtful; see the notes after them."], "results": {"r²SCAN": {"ballistic_conductance_along": {"[10-1]": {"in_quanta_of_2e2_over_h_per_nm_of_width": 5.05, "per_area_of_the_cross_section_per_fOhm_m2": 1.0, "the_bulk's_per_fOhm_m2": 1.15, "over_the_bulk's": 0.868, "quanta_with_the_chemical_potential_shifted_by_eV": {"-0.2": 4.88, "-0.1": 4.86, "+0.1": 5.21, "+0.2": 5.37}, "percent_in_the_up_spin": 19, "conductivity_over_the_bulk's_if_all_states_had_one_lifetime": 0.481}, "[1-21]": {"in_quanta_of_2e2_over_h_per_nm_of_width": 5.05, "per_area_of_the_cross_section_per_fOhm_m2": 1.0, "the_bulk's_per_fOhm_m2": 1.16, "over_the_bulk's": 0.865, "quanta_with_the_chemical_potential_shifted_by_eV": {"-0.2": 4.83, "-0.1": 4.82, "+0.1": 5.24, "+0.2": 5.4}, "percent_in_the_up_spin": 20, "conductivity_over_the_bulk's_if_all_states_had_one_lifetime": 0.481}}, "density_of_states_at_the_chemical_potential_per_eV_and_atom_of_the_conductor": 0.422, "the_bulk's_density_of_states": 0.293, "work_function_eV": 4.67, "excess_energy_eV_per_atom": 0.743, "excess_energy_per_nominal_surface_J_m2": 2.03, "moments_in_the_atoms'_spheres_muB": {"least": 0.01, "most": 0.26, "sum": 0.53}}, "PBEsol": {"lengths_scaled_by": 0.9955, "ballistic_conductance_along": {"[10-1]": {"in_quanta_of_2e2_over_h_per_nm_of_width": 7.21, "per_area_of_the_cross_section_per_fOhm_m2": 1.44, "the_bulk's_per_fOhm_m2": 1.17, "over_the_bulk's": 1.23, "quanta_with_the_chemical_potential_shifted_by_eV": {"-0.2": 8.5, "-0.1": 7.64, "+0.1": 6.51, "+0.2": 5.36}, "percent_in_the_up_spin": 40, "conductivity_over_the_bulk's_if_all_states_had_one_lifetime": 0.503}, "[1-21]": {"in_quanta_of_2e2_over_h_per_nm_of_width": 7.27, "per_area_of_the_cross_section_per_fOhm_m2": 1.45, "the_bulk's_per_fOhm_m2": 1.17, "over_the_bulk's": 1.23, "quanta_with_the_chemical_potential_shifted_by_eV": {"-0.2": 8.51, "-0.1": 7.67, "+0.1": 6.58, "+0.2": 5.41}, "percent_in_the_up_spin": 41, "conductivity_over_the_bulk's_if_all_states_had_one_lifetime": 0.503}}, "density_of_states_at_the_chemical_potential_per_eV_and_atom_of_the_conductor": 1.02, "the_bulk's_density_of_states": 0.297, "work_function_eV": 4.62, "excess_energy_eV_per_atom": 0.756, "excess_energy_per_nominal_surface_J_m2": 2.09, "moments_in_the_atoms'_spheres_muB": {"least": 0.0, "most": 0.17, "sum": 0.34}}, "RPBE": {"lengths_scaled_by": 1.0108, "ballistic_conductance_along": {"[10-1]": {"in_quanta_of_2e2_over_h_per_nm_of_width": 5.48, "per_area_of_the_cross_section_per_fOhm_m2": 1.08, "the_bulk's_per_fOhm_m2": 1.13, "over_the_bulk's": 0.952, "quanta_with_the_chemical_potential_shifted_by_eV": {"-0.2": 7.37, "-0.1": 6.43, "+0.1": 5.2, "+0.2": 5.59}, "percent_in_the_up_spin": 24, "conductivity_over_the_bulk's_if_all_states_had_one_lifetime": 0.475}, "[1-21]": {"in_quanta_of_2e2_over_h_per_nm_of_width": 5.47, "per_area_of_the_cross_section_per_fOhm_m2": 1.07, "the_bulk's_per_fOhm_m2": 1.13, "over_the_bulk's": 0.948, "quanta_with_the_chemical_potential_shifted_by_eV": {"-0.2": 7.38, "-0.1": 6.43, "+0.1": 5.19, "+0.2": 5.59}, "percent_in_the_up_spin": 25, "conductivity_over_the_bulk's_if_all_states_had_one_lifetime": 0.475}}, "density_of_states_at_the_chemical_potential_per_eV_and_atom_of_the_conductor": 0.636, "the_bulk's_density_of_states": 0.315, "work_function_eV": 4.48, "excess_energy_eV_per_atom": 0.661, "excess_energy_per_nominal_surface_J_m2": 1.77, "moments_in_the_atoms'_spheres_muB": {"least": 0.0, "most": 0.24, "sum": 0.48}}, "PBEsol+SOC": {"no_result": "It's magnetic in PBEsol, and we added spin–orbit coupling only where there are no moments."}}, "agreement_on_the_conductance_per_area": {"[10-1]": {"range_across_methods_as_percent_of_their_mean": 37, "it_is": "above the bulk's in some methods, and below it in others"}, "[1-21]": {"range_across_methods_as_percent_of_their_mean": 38, "it_is": "above the bulk's in some methods, and below it in others"}}, "inside_the_film": {"about": "In r²SCAN. The shares of the conductance along [10-1] weigh each state by its projections on the atoms' spheres, which favour d orbitals.", "layers": 3, "spacings_of_the_top_layers_in_the_bulk_and_here_A": [[1.301, 1.244], [1.301, 1.244]], "percent_of_the_conductance_by_layer_from_the_top": [["Hf", 47.7], ["N", 4.7], ["Hf", 47.7]]}, "structure_in_r²SCAN": {"repeat_A": [[3.1866, 0.0, 0.0], [1.5933, 2.7597, 0.0]], "currents'_directions": {"[10-1]": [1.0, 0.0, 0.0], "[1-21]": [0.0, -1.0, 0.0]}, "atoms_A": [["Hf", 1.593, 0.92, 7.556], ["N", 3.187, 1.84, 8.8], ["Hf", 0.0, 0.0, 10.044]], "their_moments_muB": [0.28, 0.01, 0.28]}, "notes_on_the_results": {"doubts": ["It has moments in r²SCAN, unlike the bulk in these runs. r²SCAN tends to overestimate a metal's moments, so they may be too large or spurious."]}, "run_times": ["r²SCAN relaxation of a bulk crystal, in VASP, 4 runs (2 atoms): 24 to 68 s each on 16 vCPUs (AMD EPYC, Intel Xeon).", "r²SCAN bands of a bulk crystal, in VASP (2 atoms): 215 s on 16 vCPUs (AMD EPYC).", "PBEsol relaxation of a bulk crystal, in VASP, 4 runs (2 atoms): 10 to 24 s each on 16 vCPUs (AMD EPYC, Intel Xeon).", "PBEsol bands of a bulk crystal, in VASP (2 atoms): 119 s on 16 vCPUs (AMD EPYC).", "RPBE relaxation of a bulk crystal, in VASP, 4 runs (2 atoms): 7 to 20 s each on 16 vCPUs (AMD EPYC).", "RPBE bands of a bulk crystal, in VASP (2 atoms): 96 s on 16 vCPUs (Intel Xeon).", "PBEsol bands with spin–orbit coupling of a bulk crystal, in VASP (2 atoms): 427 s on 16 vCPUs (Intel Xeon).", "PBEsol relaxation of a film, in VASP, 2 runs (3 atoms): 34 to 98 s each on 16 vCPUs (AMD EPYC).", "r²SCAN relaxation of a film, in VASP, 2 runs (3 atoms): 108 to 118 s each on 16 vCPUs (AMD EPYC).", "r²SCAN single point of a film, in VASP, 3 runs (3 atoms): 94 to 409 s each on 16 vCPUs (AMD EPYC, Intel Xeon).", "r²SCAN bands of a film, in VASP (3 atoms): 2,367 s on 16 vCPUs (AMD EPYC).", "r²SCAN single point of a bulk crystal, in VASP, 2 runs (2 atoms): 58 to 69 s each on 16 vCPUs (AMD EPYC).", "PBEsol bands of a film, in VASP (3 atoms): 1,113 s on 16 vCPUs (AMD EPYC).", "PBEsol single point of a film, in VASP (3 atoms): 224 s on 16 vCPUs (AMD EPYC).", "PBEsol single point of a bulk crystal, in VASP, 2 runs (2 atoms): 34 to 43 s each on 16 vCPUs (AMD EPYC).", "RPBE bands of a film, in VASP (3 atoms): 438 s on 16 vCPUs (Intel Xeon).", "RPBE single point of a film, in VASP (3 atoms): 146 s on 16 vCPUs (AMD EPYC).", "RPBE single point of a bulk crystal, in VASP, 2 runs (2 atoms): 26 to 43 s each on 16 vCPUs (Intel Xeon)."]}